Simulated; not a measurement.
{"formula": "MgZn2As2", "space_group": "P-3m1", "property": "orbital make-up of the electronic states", "method": {"name": "r²SCAN, with Löwdin's projections of the states", "program": "our DFT code", "known_error": "In our tests on 61 crystals, our DFT code and VASP agreed within 0.05 eV on a centre and 1 point on a share nine times in ten, but another choice of orbitals often changes a share by 10 to 60% of itself, and typically moves a centre by 0.1 eV, or by 0.3 for an early metal's d and 0.7 for a metal's p."}, "notes": ["Our DFT code projects the states on free atoms' orbitals, made orthogonal by Löwdin's method, and our own script averages over energy, so counts and shares are approximate.", "A shell's centre is the mean energy of the middle 80% of its filled states, over all its element's atoms, and its marks are the means around their 10% and 90% points. Its count includes its share of the bonds, so a formally empty shell has one too.", "In our tests against measurement (in arXiv:1505.05245 and arXiv:2007.11150), r²SCAN put the d states of Zn and Cd 1.6 to 3.2 eV too high.", "Energies are from the valence-band top, and states are counted down to −17 eV. A shell may have gaps between its marks, so its centre is a mean and needn't be a level. Weight in a distant band can pull a mark far out, and the centre too.", "The shares of the highest filled and the lowest empty state are means over any states that are degenerate with them. Those within 0.3 eV can differ, since a flatter band nearby can outweigh that state."], "caution": "Some of these results are doubtful; see the notes after them.", "structure": {"cell": {"a": 4.05, "c": 6.688}, "sites": [["Mg", "1a", 0, 0, 0], ["Zn", "2d", "1/3", "2/3", 0.3732], ["As", "2d", "1/3", "2/3", 0.7605]], "relaxed_in": "r²SCAN", "starting_structure": "a calculated one, made by putting other elements into a structure from the Materials Project or the Crystallography Open Database and relaxing it with the learned potential PET-OMat"}, "values": {"filled_shells": {"Zn 3d": {"electrons_per_atom": 10.0, "centre_eV": -7.63, "lower_mark_eV": -7.9, "upper_mark_eV": -7.2}, "As 4s": {"electrons_per_atom": 1.8, "centre_eV": -11.24, "lower_mark_eV": -12.3, "upper_mark_eV": -6.1}, "As 4p": {"electrons_per_atom": 4.8, "centre_eV": -3.13, "lower_mark_eV": -6.2, "upper_mark_eV": -1.1}}, "shares_within_0.3_eV_of_the_valence_band_top_percent": {"As 4p": 93, "Zn 3d": 4, "the rest": 3}, "shares_within_0.3_eV_of_the_conduction_band_bottom_percent": {"As 4p": 8, "As 4s": 8, "Zn 3d": 1, "the rest": 83}, "shares_of_the_highest_filled_state_percent": {"As 4p": 94, "Zn 3d": 4, "the rest": 2}, "shares_of_the_lowest_empty_state_percent": {"As 4s": 9, "As 4p": 3, "Zn 3d": 1, "the rest": 87}}, "ground_state": {"method": "r²SCAN", "program": "our DFT code", "energy_above_hull_meV_per_atom": 0, "magnetic_order": "none"}, "notes_on_the_results": {"notes": ["The rest of the states lies in shells that aren't named, such as most elements' outer s, or in no orbital, as between the atoms. At the conduction-band bottom it is so large that the named shells are a poor description. Most metals' empty p shells aren't projected on, so their neighbours' counts and shares take in part of that weight.", "The remaining notes are on the crystal's structure and ground state.", "In r²SCAN, a gap as narrow as this crystal's is often half the real one, or less."]}, "run_times": {"this_property": ["Our DFT code, r²SCAN single point with density of states (5 atoms, 320 k-points, 2,304-point k-mesh for the density of states): 16 s on 4 vCPUs (AMD EPYC)."]}}